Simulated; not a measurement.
{"formula": "CoNbO4", "space_group": "C2/m", "property": "point defect", "of": {"defect": "F on O's site", "site": ["O", "4i", 0.1438, 0, 0.0272]}, "method": {"name": "r²SCAN supercell at one k-point, searched from several starting structures in PBEsol, corrected for its size, and set against HSE06's band edges", "program": "VASP 6.6.1, with our DFT code for the band edges and the permittivity, and pydefect 0.10.1 for the correction"}, "notes": ["Only the nearest neighbours are listed, so longer bonds may be left out. The host's Co may turn high-spin beside a defect, which wasn't sought, so lower states may have been missed. HSE06 may make the gap of a non-magnetic compound of Co far too wide, as it does pyrite's by over 1 eV, so levels may lie nearer one edge or both than is given. The edges' error also passes into the formation energies of charged states, and of those with a shallow or localised carrier.", "The remaining notes are on the crystal's structure and ground state.", "The gap in r²SCAN is typically 20 to 30% too narrow, by our tests."], "caution": "Some of these results are doubtful; see the notes after them.", "values": {"host_band_gap_eV": 3.37, "stable_charges": [1, 0], "further_charges_may_be_stable": true, "transition_levels": [{"charges": "+1/0", "above_valence_band_eV": null, "below_conduction_band_eV": null}], "formation_energy_with_fermi_level_at_valence_band_top_eV": {"+1": -1.16, "0": null}, "formation_energy_with_fermi_level_in_mid_gap_eV": 0.53, "growth_for_these_energies": {"chemical_potentials_from_elements_at_0_K_eV": {"F": -2.67, "O": -0.78}, "in_equilibrium_with": ["the phases into which the crystal would decompose, in its place", "solid Co₂O₃ (structure by analogy)", "solid Nb₂O₅ from the Materials Project", "solid Co₃O₄ from the Materials Project", "solid NbO₂F from our own calculations"]}}, "structure": {"cell": {"a": 12.076, "b": 3.794, "c": 6.447, "beta": 107.84}, "sites": [["Co", "4i", 0.2047, 0, 0.3278], ["Nb", "4i", 0.1048, 0, 0.7371], ["O", "4i", 0.0571, 0, 0.3623], ["O", "4i", 0.1438, 0, 0.0272], ["O", "4i", 0.2635, 0, 0.6384], ["O", "4i", 0.3582, 0, 0.3021]], "relaxed_in": "r²SCAN", "starting_structure": "a measured one from the Crystallography Open Database"}, "ground_state": {"method": "r²SCAN", "program": "our DFT code", "energy_above_hull_meV_per_atom": 38, "magnetic_order": "none"}, "notes_on_the_results": {"notes": ["Charges from +1 to −1 were calculated, in a supercell of 96 atoms whose images lie 10.0 Å apart. There, at one mean-value k-point, away from Γ, VASP relaxed twelve defect structures with PBEsol, and then, with r²SCAN, the best at each charge that the defect held. A relaxation stops, often at its first step in the second functional, once it is predicted to gain under 4 meV more in the first or 8 meV in the second, and that gain is counted. One that runs out of steps may have up to 50 meV left. The size correction (after Kumagai and Oba) uses a static permittivity of 8.9 to 18.2 by axis. Of three sites it is on the one that is lowest at a charge of +1, by 0.49 and 0.52 eV in PBEsol. Its other charges were started only there, and on another site its levels may differ. Of the four sites that O has, only three were calculated.", "Aligned by the mean electrostatic potential, HSE06's valence-band top lies 1.46 eV below r²SCAN's, and its conduction-band bottom 0.80 eV above r²SCAN's, whose gap is 1.11 eV with the supercell's settings. Unless it is said below, a deep level stays put while those edges move, so its depth changes by that edge's shift.", "At a charge of +1, it has 1 Co at 1.91 Å and 1 Nb at 1.99 Å, where O had 1 Nb at 1.78 Å and 1 Co at 1.85 Å.", "By these energies the crystal can't form from O₂ at 1000 K and 1 bar (−1.10 eV for O), so, of the growths that its competing phases allow, the one that needs the least of that gas is taken, whether or not it is the best. These energies put the crystal 38 meV per atom above its competing phases of other formulas, so it is taken as level with them, which narrows the chemical potentials' range or fixes them.", "This method can miss carriers that trap themselves on low-spin Co in its oxides, so it may miss one on Co here, and a shallow level may in truth be deep. At a charge of −1 the extra electrons spread widely from each of the search's usual starting structures that settled in PBEsol, whose conduction band lies too low. So four distorted starting structures were relaxed again at a k-point where that band lies 0.33 eV higher. None gave a settled structure with those electrons localised in the gap. A DX centre isn't ruled out.", "At a charge of 0 no state was found that holds the electron tightly, but it may well trap itself on Co, so that charge's energy and levels aren't settled.", "These numbers aren't settled, and are only for information. With the Fermi level at the valence-band top, the formation energy came out at 2.13 eV at a charge of 0. Counted from the valence-band top, the runs put the level (+1/0) at 3.29 eV.", "With the Fermi level less than 1.16 eV above the valence-band top its energy is below zero, so it would form until it had pushed the Fermi level back.", "The remaining notes are on the crystal's structure and ground state.", "Learned potentials relaxed some other structures of this formula and put them higher, and DFT didn't calculate them, so one may still be lower."], "on_the_method": {"known_error": "Twenty donors' levels were 0.15 eV from measured ones on average, but the seven deeper than 0.1 eV were 0.4 off and the worst 1.4; formation energies were 0.5 eV off for Schottky and Frenkel pairs, nearly all in halides, and a like calculation of neutral oxygen vacancies was 0.8 eV off."}}, "run_times": {"this_property": ["Our DFT code, r²SCAN single point (12 atoms, 72 k-points): 6 s on 4 vCPUs (AMD EPYC).", "Our DFT code, HSE06 single point with band energies (12 atoms, 135 k-points, bands at 4 k-points): 2.2 min on 16 vCPUs (AMD EPYC).", "Our DFT code, r²SCAN single point with band energies (12 atoms, 128 k-points, bands at 4 k-points): 12 s on 4 vCPUs (AMD EPYC).", "Our DFT code, r²SCAN DFPT Γ-point phonons, permittivity and Born charges with their ground state (12 atoms, 160 k-points, further k-points of its own for the field's response): 1.7 min on 16 vCPUs (AMD EPYC).", "pydefect, finite-size charge corrections, 12 runs: 2 to 3 s each on 4 vCPUs, summing to 25 s.", "Its runs, timed or not, include those on the perfect crystal, and any on an element, but not those behind its hull of competing phases."]}}